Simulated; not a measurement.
{"formula": "BaAuSeF", "space_group": "Cmme", "property": "Mössbauer parameters", "of": {"nucleus": "197Au"}, "method": {"name": "r²SCAN", "program": "dft", "known_error": "Those of linear gold(I) were 11 to 38% too small, and those of square-planar gold(III) up to 1.9 mm/s off, most of all where the measured one is near zero."}, "notes": ["Spin–orbit coupling is left out, which can move the gradients at and beside Au. In our tests it moved some heavy elements' by next to nothing, and Bi's in Bi₂Se₃ by over half.", "The remaining notes are on the crystal's structure and ground state.", "In our tests on compounds of Rh, Ir, Pd, Pt or Au with oxygen or a halogen, the gap in r²SCAN was typically 30 to 50% narrower than HSE06's, which may itself be too wide.", "With spin–orbit coupling a gap in r²SCAN is usually too narrow, so it needn't be nearer the real one than the gap without."], "values": {"sites": {"Au": {"isomer_shift_mm_per_s": null, "quadrupole_splitting_mm_per_s": -4.4, "Vzz_1e21_V_per_m2": -38.8, "asymmetry": 0.66, "Vzz_axis": "towards a neighbouring Se"}}}, "structure": {"cell": {"a": 6.34, "b": 6.42, "c": 9.298}, "sites": [["Ba", "4g", 0, 0.25, 0.3456], ["Au", "4c", 0, 0, 0], ["Se", "4g", 0, 0.25, 0.7991], ["F", "4b", 0.25, 0, 0.5]], "relaxed_in": "r²SCAN", "starting_structure": "a guess, made by putting other elements into another crystal's structure, and relaxing or resizing it with learned potentials"}, "ground_state": {"method": "r²SCAN", "program": "dft", "energy_above_hull_meV_per_atom": 0, "magnetic_order": "none"}, "notes_on_the_results": {"notes": ["The parameters are for atoms at rest. Velocities are for the γ ray of 77.3 keV. The splitting has the sign of eQVzz, for the ground level's tabulated quadrupole moment Q of +547 mb (Stone, IAEA, INDC(NDS)-0833, 2021).", "At Au the isomer shift comes out as +1.46 mm/s.", "By Löwdin's projections in the DFT code, Au's d orbitals hold 9.72 electrons, and dxy + dx²−y² − (dxz + dyz)/2 − dz² is +0.18, with z along the axis of Vzz. These counts move charge from anions to cations, so they compare only between sites with like neighbours, and to about 0.03 electron. A positive imbalance makes Vzz more positive, but uneven p orbitals, which aren't counted, often outweigh it.", "The isomer shift is against a source in Pt, from the density at the nucleus by a straight line that is fitted to the measured shifts of 12 sites. It misses those by nearly a fifth of their range, so the shift isn't given as a value."]}, "run_times": {"this_property": ["r²SCAN single point with electric field gradients (8 atoms, 192 k-points): 15 s on 4 vCPUs (Intel Xeon).", "r²SCAN single point (8 atoms, 192 k-points): 15 s on 4 vCPUs (AMD EPYC).", "Together these used 2.0 vCPU-minutes."]}}